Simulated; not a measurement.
{"formula": "LiCoCrO4", "space_group": "C2/c", "property": "magnetic ground state among collinear orders", "method": {"name": "r²SCAN+U (U = 2.3 eV on Co and 1 eV on Cr)", "program": "dft", "known_error": "On oxides and halides with a U in our tests, it told rightly whether a magnet has a net moment or is an antiferromagnet in 158 of 184, missed measured ordered moments by 0.3 μB on average, and gave an order to 10 of 11 that really have none. Its competing phases and elements may have used any of our builds. Put on one zero, their energies agreed within 0.13 meV per atom in nine of ten, but about one magnetic run in fifty ended in another state."}, "notes": ["The moments are spins alone, and a site's is that within a sphere whose radius is about 0.4 of its atom's shortest bond.", "A label such as O2 counts that element's sites, in the structure's order.", "In our tests on oxides, the gap in r²SCAN with a U missed measured ones by 0.5 eV on average, and was about as often too wide as too narrow."], "caution": "Some of these results are doubtful; see the notes after them.", "values": {"magnetic_order": "antiferromagnetic", "kind_of_order_is_decided_in_this_method": false, "net_moment_μB_per_formula_unit": 0.0, "site_moments_μB": {"Co": [1.11, -1.11], "Cr": [2.35, -2.35], "O2": [0.07, -0.07]}, "list_of_orders": [{"order": "the ground state's order (spins opposed in none of the Co–Cr pairs at 2.86 Å, half of the Co–Co pairs at 2.87 Å and half of the Co–Cr pairs at 2.88 Å)", "energy_meV_per_magnetic_atom": -1.3}, {"order": "parallel spins", "energy_meV_per_magnetic_atom": 0}, {"order": "spins opposed in none of the Co–Cr pairs at 2.86 Å, all of the Co–Co pairs at 2.87 Å and all of the Co–Cr pairs at 2.88 Å", "energy_meV_per_magnetic_atom": 2.0}, {"order": "spins opposed in all of the Co–Cr pairs at 2.86 Å, all of the Co–Co pairs at 2.87 Å and none of the Co–Cr pairs at 2.88 Å", "energy_meV_per_magnetic_atom": 29}]}, "structure": {"cell": {"a": 8.092, "b": 8.082, "c": 5.719, "beta": 134.03}, "sites": [["Li", "4e", 0, 0.3668, 0.25], ["Co", "4a", 0, 0, 0], ["Cr", "4c", 0.25, 0.25, 0], ["O", "8f", 0.0041, 0.2305, 0.5244], ["O", "8f", 0.2166, 0.0068, 0.9691]], "relaxed_in": "r²SCAN+U (U = 2.3 eV on Co and 1 eV on Cr)", "starting_structure": "a calculated one from the Materials Project"}, "ground_state": {"method": "r²SCAN+U", "program": "dft", "energy_above_hull_meV_per_atom": 95}, "notes_on_the_results": {"notes": ["A like structure relaxes to a lower minimum, which may have another magnetic order, so the kind of order isn't decided.", "By their coarse meshes of k-points, the list's energies can be several meV off.", "The crystal's structure is within 0.1 Å of space group Imma.", "The crystal's relaxation began in space group P-1 with 14 atoms in the primitive cell, and ended within 0.03 Å of the higher symmetry of space group C2/c.", "Another structure of this formula, one from the Materials Project in space group C2/c, which starts out like the crystal and relaxes to a lower minimum that is 2% smaller in volume, lies 19 meV per atom below the crystal.", "Spins are opposed in half of the Co–Co pairs at 2.86 Å and in none of the Co–Cr pairs at 2.86 Å. The spins form (001) layers 2.1 Å apart, two up and two down.", "This is the lowest state found from 21 collinear starts. The list's distances and energies, per Co or Cr atom, are from rougher runs with fewer k-points, on the structure relaxed from parallel spins. With the two compared states relaxed and with the full k-points, this state lies 3.3 meV per Co or Cr atom below parallel spins. The list leaves out further states, from +5.5 up.", "In its magnetic order, a distortion shifts atoms by up to 0.01 Å, which is averaged out in the structure that is given.", "The electrons with a U may settle in several states, and this is the lowest that a search found in this cell. A run that starts from free atoms' orbitals, with high parallel spins, ends instead in a metal. That lies 42 meV per atom above the lowest state that a search of the orbitals finds, with both on a starting guess that a learned potential had relaxed and DFT hadn't."]}}